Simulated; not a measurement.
{"formula": "Zr3SbS8", "space_group": "R-3m", "property": "plasma frequency and Fermi velocity", "method": {"name": "r²SCAN+rVV10", "program": "The DFT code and BoltzTraP2 26.3.1", "known_error": "In our tests on 28 metals, its plasma frequencies missed the measured ones by 13% in the median and were mostly too high, most of all in the magnets Fe and FeSn, at 1.7 and 2.6 times the measured."}, "notes": ["BoltzTraP2 interpolated the bands from 518 irreducible k-points. The sums over the Fermi surface are at 300 K, without spin–orbit coupling. The plasma frequency is Drude's, unscreened. All electrons are taken to have one mean free path λ, which isn't calculated. Correlations that make electrons heavier are left out."], "values": {"plasma_frequency_eV": 1.95, "rms_fermi_velocity_1e5_m_per_s": 4.77, "resistivity_times_mean_free_path_1e-16_ohm_m2": 62.9, "lowest_plasma_frequency_eV": 0.36, "highest_plasma_frequency_eV": 2.37, "resistivity_times_mean_free_path_along_best_axis_1e-16_ohm_m2": 42.5, "resistivity_times_mean_free_path_along_worst_axis_1e-16_ohm_m2": null}, "structure": {"cell": {"a": 7.419, "c": 17.821}, "sites": [["Zr", "9d", 0.5, 0, 0.5], ["Sb", "3b", 0, 0, 0.5], ["S", "6c", 0, 0, 0.2468], ["S", "18h", 0.1656, 0.8344, 0.086]], "relaxed_in": "r²SCAN+rVV10", "starting_structure": "a calculated one from the Alexandria database"}, "ground_state": {"method": "r²SCAN+rVV10", "program": "dft", "energy_above_hull_meV_per_atom": 57, "magnetic_order": "none"}, "notes_on_the_results": {"notes": ["The plasma frequency is 2.37 eV in the ab plane and 0.36 along c, with a root mean square of 1.95. On their own k-mesh, these sums have 0.15 states per eV and atom at the Fermi level.", "The resistivity times λ is 42.5 × 10⁻¹⁶ Ω m² in the ab plane and 1700 along c, with a harmonic mean of 62.9. A product of over 999 isn't given as a value, since it is only rough, and the k-mesh's noise can make it far too low.", "The remaining notes are on the crystal's structure and ground state.", "The crystal's relaxation began in space group C2/m with 12 atoms in the primitive cell, and ended within 0.03 Å of the higher symmetry of space group R-3m.", "The ground state's Fermi level lies about 0.4 eV below a gap of about 0.5 eV, with 1 hole between them for every 12 atoms."]}, "run_times": {"this_property": ["r²SCAN+rVV10 single point with band energies, 5 runs (12 atoms, 168 k-points): from 10 s (bands at 88 k-points) to 36 s (bands at 320 k-points) on 16 vCPUs, summing to 1.9 min.", "BoltzTraP2, band interpolation and Boltzmann transport, 3 runs (12 atoms, 1 band): from 2 s (205 irreducible k-points) to 3 s (518 irreducible k-points) on 4 vCPUs (AMD EPYC), summing to 8 s.", "Together these used 30 vCPU-minutes."]}}